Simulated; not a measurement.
{"formula": "GaSeS", "space_group": "P1", "property": "effective masses", "method": {"name": "r²SCAN+rVV10 without spin–orbit coupling or phonons, as the bare bands' conductivity masses, averaged over each edge's carriers at 300 K", "program": "The DFT code and BoltzTraP2 26.3.1", "known_error": "In our tests against HSE06 with spin–orbit coupling, r²SCAN's mean masses were 8% off for the electrons of 12 semiconductors and 13% off for the holes of nine, which were mostly too light."}, "notes": ["A carrier's mass is the harmonic mean over directions.", "The distance to the next band is the least at one k-point, among the states within 0.1 eV of the edge.", "Coordinates of k are in the reciprocal axes of the conventional cell.", "The remaining notes are on the crystal's structure and ground state.", "The gap in r²SCAN+rVV10 is typically 20 to 30% too narrow, by our tests."], "values": {"electron_mass_mₑ": 0.38, "electron_masses_by_direction_mₑ": {"at 18° from [11−1]": 0.19, "at 25° from the normal to the bc plane": 0.64, "at 10° from [1−1−1]": 0.81}, "electron_density_of_states_mass_mₑ": 0.77, "effective_density_of_conduction_states_at_300_K_per_cm3": 1.7e+19, "conduction_bottom_at": "near k = (0.01, 0.23, −0.1)", "distance_to_the_next_conduction_band_eV": 0.71, "hole_mass_mₑ": 1.7, "hole_masses_by_direction_mₑ": {"at 2° from a": 0.73, "at 6° from the normal to the ab plane": 2.7, "at 10° from b": 15}, "hole_density_of_states_mass_mₑ": 3.8, "effective_density_of_valence_states_at_300_K_per_cm3": 1.8e+20, "valence_top_at": "zone-boundary point k = (0, 0.5, 0)", "distance_to_the_next_valence_band_eV": 0.65}, "structure": {"cell": {"a": 3.754, "b": 5.849, "c": 6.846, "alpha": 70.49, "beta": 85.71, "gamma": 80.56}, "sites": [["Ga", "1a", 0, 0, 0], ["Ga", "1a", 0.3156, 0.5752, 0.7415], ["Se", "1a", 0.8247, 0.6757, 0.4974], ["Se", "1a", 0.9075, 0.091, 0.3173], ["S", "1a", 0.1682, 0.5984, 0.0521], ["S", "1a", 0.4832, 0.1596, 0.789]], "relaxed_in": "r²SCAN+rVV10", "starting_structure": "a calculated one from the Alexandria database"}, "ground_state": {"method": "r²SCAN+rVV10", "program": "dft", "energy_above_hull_meV_per_atom": 92, "magnetic_order": "none"}, "run_times": {"this_property": ["r²SCAN+rVV10 single point with band energies, 5 runs (6 atoms, 72 k-points): from 5 s (bands at 193 k-points) to 9 s (bands at 320 k-points) on 16 vCPUs (AMD EPYC), summing to 39 s.", "r²SCAN+rVV10 single point with band energies (6 atoms, 72 k-points, bands at 2 k-points): 8 s on 4 vCPUs (AMD EPYC).", "BoltzTraP2, band interpolation and Boltzmann transport (6 atoms, 2 bands, 697 irreducible k-points): 12 s on 4 vCPUs (AMD EPYC).", "Together these used 12 vCPU-minutes."]}}